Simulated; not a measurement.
{"formula": "BaMn2TiSi2O10", "space_group": "P2_1/m", "property": "band gap", "method": {"name": "HSE06, without phonons or spin–orbit coupling", "program": "dft", "known_error": "In our tests on 44 magnetic insulators of 3d metals, HSE06 missed the measured gap, mostly an edge of absorption, by 0.7 eV on average, and was usually too wide."}, "notes": ["The least direct gap is taken within one spin.", "HSE06's band edges were sought on its k-mesh, at points where the ground state's bands lie at or near their edges, and where its own levels pointed to a narrower gap. So a place that symmetry doesn't fix is usually taken from those bands, and is only rough.", "Coordinates of k are in the reciprocal axes of the conventional cell.", "The remaining notes are on the crystal's structure and ground state.", "r²SCAN+U can choose the wrong magnetic order, or give one to a crystal that really has none."], "caution": "The crystal's structure or ground state is in some doubt; see the notes after the results.", "values": {"band_gap_eV": 1.69, "gap_type": "indirect", "valence_top_at": "zone-boundary point k = (0.5, 0, −0.5)", "conduction_bottom_at": "zone-boundary point k = (0, 0, 0.5)", "least_direct_gap_eV": 1.79, "least_direct_gap_at": "near k = (0.25, 0, −0.5)", "sizes_of_the_largest_moments_within_atomic_spheres_μB": {"Mn": 3.76, "O": 0.16}}, "structure": {"cell": {"a": 5.32, "b": 6.832, "c": 11.182, "beta": 94.9}, "sites": [["Ba", "2e", 0.2679, 0.25, 0.4333], ["Mn", "2a", 0, 0, 0], ["Mn", "2e", 0.4956, 0.25, 1.0004], ["Ti", "2e", 0.7765, 0.25, 0.6672], ["Si", "4f", 0.2932, 0.5194, 0.7541], ["O", "2e", 0.1872, 0.25, 0.0692], ["O", "2e", 0.6832, 0.25, 0.2644], ["O", "2e", 0.7973, 0.25, 0.5156], ["O", "2e", 0.8044, 0.25, 0.9321], ["O", "4f", 0.0087, 0.0424, 0.7125], ["O", "4f", 0.3511, 0.0136, 0.899], ["O", "4f", 0.5009, 0.5632, 0.3298]], "relaxed_in": "r²SCAN+U (U = 1.7 eV on Mn and 1.4 eV on Ti)", "starting_structure": "a calculated one from the Alexandria database"}, "ground_state": {"method": "r²SCAN+U", "program": "dft", "energy_above_hull_meV_per_atom": 87, "band_gap_eV": 0.65, "magnetic_order": "ferromagnetic", "kind_of_order_is_decided_in_this_method": false}, "notes_on_the_results": {"notes": ["Both edges belong to the majority spin.", "The remaining notes are on the crystal's structure and ground state.", "The magnetic order is undecided, since the lowest states are too close to rank with confidence."]}, "run_times": {"this_property": ["HSE06 single point with band energies (32 atoms, 16 k-points, bands at 5 k-points, spin-polarised): 61 s on 16 vCPUs (AMD EPYC)."]}}